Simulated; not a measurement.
{"formula": "MgSO4·H2O", "space_group": "C2/c", "property": "point defect", "of": {"defect": "N on O's site", "site": ["O", "8f", 0.1972, 0.477, 0.8466]}, "method": {"name": "r²SCAN supercell at one k-point, searched from several starting structures in PBEsol, corrected for its size, and set against HSE06's band edges", "program": "VASP 6.6.1, with our DFT code for the band edges and the permittivity, and pydefect 0.10.1 for the correction", "known_error": "Twenty-four acceptors' levels were 0.26 eV from measured ones on average, and mostly too deep; formation energies were 0.5 eV off for Schottky and Frenkel pairs, nearly all in halides, and a like calculation of neutral oxygen vacancies was 0.8 eV off."}, "notes": ["The remaining notes are on the crystal's structure and ground state.", "The gap in r²SCAN is typically 20 to 30% too narrow, by our tests."], "caution": "Some of these results are doubtful; see the notes after them.", "structure": {"cell": {"a": 6.783, "b": 7.775, "c": 7.507, "beta": 116.09}, "sites": [["Mg", "4c", 0.25, 0.25, 0], ["H", "8f", 0.0875, 0.0439, 0.7057], ["S", "4e", 0, 0.4113, 0.25], ["O", "4e", 0, 0.8812, 0.25], ["O", "8f", 0.0259, 0.3037, 0.1013], ["O", "8f", 0.1972, 0.477, 0.8466]], "relaxed_in": "r²SCAN", "starting_structure": "a measured one from the Crystallography Open Database"}, "values": {"host_band_gap_eV": 7.67, "stable_charges": [0, -1], "further_charges_may_be_stable": true, "transition_levels": [{"charges": "0/-1", "above_valence_band_eV": 2.58, "below_conduction_band_eV": 5.09}], "formation_energy_with_fermi_level_at_valence_band_top_eV": {"0": 3.71, "-1": 6.29}, "formation_energy_with_fermi_level_in_mid_gap_eV": 2.45, "growth_for_these_energies": {"favours_the_defect": "most", "chemical_potentials_from_elements_at_0_K_eV": {"N": -1.03, "O": -2.02}, "in_equilibrium_with": ["H₂ gas at 1000 K and 1 bar", "N₂ gas at 1000 K and 1 bar", "solid MgSO₄ from the Materials Project"]}, "unpaired_electrons": {"0": 1, "-1": 0}, "capture_of_a_carrier": {"charge_before": 0, "captures": "electron", "zero_phonon_line_eV": 5.09, "relaxation_energy_eV": 2.15, "mean_phonon_energy_meV": 114, "huang_rhys_factor": 18.8, "classical_barrier_to_nonradiative_capture_eV": 1.01, "emission_peak_if_radiative_eV": 2.94, "emission_width_at_300_K_eV": 1.18}}, "ground_state": {"method": "r²SCAN", "program": "our DFT code", "energy_above_hull_meV_per_atom": 0, "magnetic_order": "none"}, "notes_on_the_results": {"notes": ["Charges from +1 to −1 were calculated, in a supercell of 90 atoms whose images lie 10.3 Å apart. There, at one mean-value k-point, away from Γ, VASP relaxed eleven defect structures with PBEsol, and then, with r²SCAN, the best at each charge that the defect held. A relaxation stops, often at its first step in the second functional, once it is predicted to gain under 4 meV more in the first or 8 meV in the second, and that gain is counted. One that runs out of steps may have up to 50 meV left. The size correction (after Kumagai and Oba) uses a static permittivity of 4.5 to 7.8 by axis. Of three sites it is on the one that is lowest at a charge of −1, by 0.27 and 0.83 eV in PBEsol. Its other charges were started only there, and on another site its levels may differ.", "Aligned by the mean electrostatic potential, HSE06's valence-band top lies 0.86 eV below r²SCAN's, and its conduction-band bottom 0.39 eV above r²SCAN's, whose gap is 6.43 eV with the supercell's settings. Unless it is said below, a deep level stays put while those edges move, so its depth changes by that edge's shift.", "At a charge of −1, it has 1 H at 1.05 Å, 1 S at 1.52 Å and 1 Mg at 2.04 Å, where O had 1 S at 1.49 Å, 1 H at 1.75 Å and 1 Mg at 2.05 Å. At a charge of 0, with one unpaired electron and 75% of the atoms' spin on one N, it has 1 H at 1.54 Å, 1 S at 1.59 Å and 1 Mg at 2.13 Å, where O had 1 S at 1.49 Å, 1 H at 1.75 Å and 1 Mg at 2.05 Å. At a charge of +1, it has 1 S at 1.58 Å, 1 H at 1.75 Å and 1 Mg at 2.17 Å, where O had 1 S at 1.49 Å, 1 H at 1.75 Å and 1 Mg at 2.05 Å.", "At a charge of 0 the defect can capture an electron from the conduction-band bottom, which frees 5.09 eV. The atoms then move, by 1.9 amu^½ Å in mass-weighted distance, and give 2.15 eV to phonons, so the emission peaks at 2.94 eV. Of that relaxation, 0.51 eV is the correction for the cell's size, mostly for the ions' polarisation beyond it. The motion and its forces are only those within the cell. By the forces that set off that motion, the phonons' mean energy is 114 meV, and so the Huang–Rhys factor is 19. That makes the band 1.17 eV wide at half its height in the cold, and 1.18 eV at 300 K. The two states' parabolas cross 1.0 eV up, which is the classical barrier to capture without light. Any error in HSE06's gap passes into these energies. Stiff modes rule the phonons' mean energy, so the Huang–Rhys factor is a lower bound. The electron is taken from its band's edge, though by this method it first traps itself in this crystal, by 1.96 eV, which would lower the zero-phonon line by as much. In our tests in GaN, this method's emission peaks were 0.15 to 0.9 eV too low.", "At a charge of +1, but for the move of the valence-band top to HSE06's, holes are bound hardly more deeply than in the perfect crystal, if at all, and may lie on the host. So that charge isn't counted. Whether a charge more positive than 0 is stable isn't known, since that turns on an energy that this method can't give.", "These numbers aren't settled, and are only for information. With the Fermi level at the valence-band top, the formation energy came out at 3.52 eV at a charge of +1. Counted from the valence-band top, the runs put the level (+1/0) at 0.19 eV.", "H₂, N₂ and O₂ are taken as no richer than at 1000 K and 1 bar, and all else is at 0 K. With the Fermi level less than 1.38 eV below the conduction-band bottom its energy is below zero, so it would form until it had pushed the Fermi level back.", "Only the nearest neighbours are listed, so longer bonds may be left out. HSE06 often makes so wide a gap too narrow, by a few tenths of an eV or, in the widest, by over 2 eV, so levels may lie further from one edge or both than is given, and one just inside the true gap may be missed. The edges' error also passes into the formation energies of charged states, and of those with a shallow or localised carrier."]}, "run_times": {"this_property": ["Our DFT code, r²SCAN single point (18 atoms, 63 k-points): 14 s on 4 vCPUs (Intel Xeon).", "Our DFT code, HSE06 single point (18 atoms, 30 k-points): 28 s on 16 vCPUs (Intel Xeon).", "Our DFT code, r²SCAN single point with band energies (18 atoms, 135 k-points, bands at 4 k-points): 21 s on 4 vCPUs (Intel Xeon).", "Our DFT code, r²SCAN DFPT Γ-point phonons, permittivity and Born charges with their ground state (18 atoms, 63 k-points, further k-points of its own for the field's response): 24 s on 16 vCPUs (AMD EPYC).", "pydefect, finite-size charge corrections, 12 runs: 2 to 4 s each on 4 vCPUs (AMD EPYC), summing to 31 s.", "Its runs, timed or not, include those on the perfect crystal, and any on an element, but not those behind its hull of competing phases."]}}